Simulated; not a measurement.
{"formula": "LaAlO3", "space_group": "R-3c", "property": "a dopant's or impurity's charge states, levels and formation energy", "of": {"defect": "Ca on La's site"}, "series": ["Guests on La's site in LaAlO3 (R-3c)", "Ca on La's site in different crystals"], "results": {"r²SCAN": {"method": {"name": "r²SCAN supercell at one k-point, searched from several starting structures in PBEsol, corrected for its size, and set against HSE06's band edges, with the energies of the states that are stable or nearly so from a larger supercell of 200 atoms", "program": "VASP 6.6.1 for the supercells and the alignment of the band edges, and our DFT code for the host's permittivities, gap in HSE06 and competing phases, with our own scripts for the search, the relaxations and the size correction", "known_error": "As it's run here, 23 levels of single acceptors were 0.20 eV from measured ones on average, or 48% of their mean depth, and mostly too deep. It gave no value for 1 more, which may be the harder ones. The tests of the method as it's run here weren't blind: the calculation, and our rules for which values count, were refined after results on those cases had been seen, though nothing was fitted to them. With earlier builds and no larger supercell, a blind test missed our pass mark on 15 acceptors, whose depths were 0.20 eV from measured ones on average (75% of the mean depth), and mostly too large. Localised holes have come out as much as 0.8 eV too deep, which for Zn in Ga₂O₃ was 108% of the measured depth. Formation energies were checked only for 8 interstitial 3d metals in Si, and were 0.43 eV (16%) from measured ones on average, and mostly too low.", "formation_energies": "They are VASP's, all lowered by 0.06 eV, which is our DFT code's difference from it on single points at a charge of −1, each with its own elements. That is because VASP's PAW files here are lighter."}, "values": {"host_band_gap_in_HSE06_eV": 5.32, "stable_charges": [1, 0, -1], "transition_levels": [{"charges": "+1/0", "above_valence_band_eV": null, "below_conduction_band_eV": null}, {"charges": "0/-1", "rests_on": "the carrier's orbital in the distorted cell without it, which avoids self-interaction", "below_conduction_band_eV": 4.7, "kind": "hole localised at the defect"}], "formation_energy_with_fermi_level_at_valence_band_top_eV": {"+1": 1.31, "0": 1.4, "-1": 2.01}, "formation_energy_with_fermi_level_in_mid_gap_eV": -0.65, "growth_for_these_energies": {"favours_the_defect": "most", "chemical_potentials_from_elements_at_0_K_eV": {"Ca": -5.31, "La": -7.96}, "in_equilibrium_with": ["O₂ gas at 1000 K and 1 bar", "solid Ca₂Al₂O₅ from the Materials Project"]}, "unpaired_electrons": {"+1": 0, "0": 1, "-1": 0}, "further_charges_may_be_stable": true}, "bader_charges": {"method": "Bader's partition of r²SCAN's density in our DFT code, on VASP's structures and spins, in units of e. They are usually much smaller than formal charges.", "by_the_cell's_charge": {"+1": {"guest": 1.61, "atom_that_it_replaces": 2.15, "nearest_neighbours": [{"element": "O", "count": 8, "mean_charge": -1.5, "in_the_perfect_crystal": -1.58}]}, "−1": {"guest": 1.62, "atom_that_it_replaces": 2.15, "nearest_neighbours": [{"element": "O", "count": 12, "mean_charge": -1.6, "in_the_perfect_crystal": -1.58}]}}}, "second_code": {"method": "Our DFT code repeated the stable states in r²SCAN as single points on VASP's structures and spins, with its own PAW files and its own energies of the elements. It then searched each for a lower electronic state, with the spin free and the atoms held. The structures, the band edges, any change in a larger supercell and any hydrogen-like estimate are taken from the first calculation, so those aren't checked. For a localised carrier only the closed shell at its structure was repeated, since its energy is taken from that.", "levels_above_valence_band": {"(0/−1)": {"difference_as_percent_of_the_gap": -0.2}}, "formation_energy_from_the_elements_in_mid_gap": {"VASP_eV": 2.06, "dft_eV": 2.0, "difference_as_percent": -2.9}, "search_by_charge": {"+1": "It found no state more than 0.05 eV lower.", "−1": "It found no state more than 0.05 eV lower."}}}, "HSE06": {"method": {"name": "HSE06 supercell at one k-point, with the atoms relaxed from where r²SCAN left them after a search in PBEsol, and corrected for its size, with r²SCAN's changes of energy in a larger supercell of 200 atoms", "program": "Our DFT code, after the semilocal runs in VASP 6.6.1, with our own scripts for the search, the relaxations and the size correction", "known_error": "As it's run here, 22 levels of single acceptors were 0.12 eV from measured ones on average, or 29% of their mean depth. It gave no value for 2 more, which may be the harder ones. The tests of the method as it's run here weren't blind: the calculation, and our rules for which values count, were refined after results on those cases had been seen, though nothing was fitted to them. It usually binds a localised hole less deeply than the study in r²SCAN does."}, "values": {"host_band_gap_eV": 5.48, "stable_charges": [1, -1], "transition_levels": [{"charges": "+1/-1", "above_valence_band_eV": 0.47, "below_conduction_band_eV": 5.01}], "further_charges_may_be_stable": true}, "second_code": {"method": "For a random sample, VASP repeated this study in HSE06 with its own PAW files, from the same structures of r²SCAN's, which it relaxed. It shares the host's gap, the step from the supercell's k-point to the valence-band top, the permittivity and r²SCAN's changes in a larger supercell. It tried only the spins that r²SCAN had, and made no search for a lower state.", "levels_above_valence_band": {"(+1/−1)": {"dft_eV": 0.47, "VASP_eV": 0.44, "difference_as_percent_of_the_gap": -0.4}}, "formation_energy_from_the_elements_in_mid_gap": {"dft_eV": 2.01, "VASP_eV": 2.05, "difference_as_percent": 2.1}}}, "DD-RSH-CAM": {"method": {"name": "DD-RSH-CAM supercell at one k-point, with the atoms relaxed from where r²SCAN left them after a search in PBEsol, and corrected for its size, with r²SCAN's changes of energy in a larger supercell of 200 atoms", "program": "Our DFT code, after the semilocal runs in VASP 6.6.1, with our own scripts for the search, the relaxations and the size correction", "known_error": "As it's run here, 20 levels of single acceptors were 0.53 eV from measured ones on average, or 122% of their mean depth, and mostly too deep. We count that as a miss. It gave no value for 4 more, which may be the harder ones. The tests of the method as it's run here weren't blind: the calculation, and our rules for which values count, were refined after results on those cases had been seen, though nothing was fitted to them. Localised holes have come out over 1 eV too deep, which for Li in MgO is over 150% of the measured depth."}, "values": {"host_band_gap_eV": 6.42, "stable_charges": [1, -1], "transition_levels": [{"charges": "+1/-1", "above_valence_band_eV": 1.25, "below_conduction_band_eV": 5.16}], "further_charges_may_be_stable": true}, "second_code": {"method": "For a random sample, VASP repeated this study in DD-RSH-CAM with its own PAW files, from the same structures of r²SCAN's, which it relaxed. It shares the host's gap, the step from the supercell's k-point to the valence-band top, the permittivity and r²SCAN's changes in a larger supercell. It tried only the spins that r²SCAN had, and made no search for a lower state.", "levels_above_valence_band": {"(+1/−1)": {"dft_eV": 1.25, "VASP_eV": 1.24, "difference_as_percent_of_the_gap": -0.3}}}}}, "formation_energy_from_the_elements_in_mid_gap": {"about": "The guest comes from its element at 0 K, and any atom that it replaces returns to its own, so no compound limits their chemical potentials. The Fermi level is in the middle of HSE06's gap, and each method has its own lowest charge there. The elements have r²SCAN's structures and magnetic orders in each method, but for weak moments and moves worth under 0.05 eV, and any change that r²SCAN found in a larger supercell is added in each. Unless it's noted otherwise, the r²SCAN and rev-vdW-DF2 values are VASP's, shifted by our DFT code's difference from it on single points in r²SCAN. The HSE06 value comes from the same code and supercells as its levels, with no dispersion forces. The rev-vdW-DF2 value comes from single points in VASP on r²SCAN's structures and spins, at each charge within 0.5 eV of the lowest in r²SCAN. HSE06's and rev-vdW-DF2's formation energies haven't been checked against measurements. HSE06's value rests on elemental La, and a hybrid is poorly suited to a metal with partly filled d bands.", "r²SCAN": {"program": "VASP, shifted towards our DFT code", "charge": -1, "energy_eV": 2.0}, "HSE06": {"program": "our DFT code", "charge": -1, "energy_eV": 2.01, "by_charge_with_fermi_level_at_valence_band_top_eV": {"+1": 3.82, "−1": 4.75}}, "rev-vdW-DF2": {"program": "VASP, shifted towards our DFT code", "charge": -1, "energy_eV": 1.76}, "agreement": {"on_the_sign": "they agree", "spread_eV": 0.25, "spread_as_percent_of_the_mean_size": 13}}, "explaining_quantities": {"about": "These are for the first supercell, and the charges that came out stable, except those whose energy is only an estimate. Each functional relaxes from the last one's structure, and stops once it's predicted to gain under 8 meV more (16 in r²SCAN, after its first step), so distances may be a few hundredths of an Å off its own minimum, or still the last one's. One k-point can split bonds that should be equal, by as much as 6% for a soft centre in a narrow gap, and so a splitting of that size doesn't show a real distortion. A guest's move off its site may be false too. Orbitals are Kohn–Sham ones at the supercell's one k-point, which misses the band edges, and count from that functional's own valence-band top with no correction for the cell's charge, so they aren't transition levels. The nearest atoms needn't all be bonded.", "host_band_edges_on_r²SCAN's_structure_with_the_mean_potentials_aligned": {"r²SCAN": {"valence_band_top_eV": 0.0, "conduction_band_bottom_eV": 4.39}, "HSE06": {"valence_band_top_eV": -0.78, "conduction_band_bottom_eV": 4.54}}, "host_static_permittivity_in_r²SCAN_principal_values": [26.1, 26.1, 29.2], "r²SCAN": {"moments_and_shares": "within VASP's atomic spheres", "nearest_atoms_of_the_replaced_atom_Å": {"O": [2.52, 2.52, 2.52, 2.68, 2.68, 2.68, 2.68, 2.68, 2.68, 2.84, 2.85, 2.85]}, "by_charge": {"+1": {"nearest_atoms_Å": {"O": [2.43, 2.46, 2.48, 2.55, 2.61, 2.65, 2.65, 2.82, 2.85, 3.03], "Al": [3.01]}, "guest_off_its_site_Å": 0.31, "largest_move_of_a_host_atom_Å": 1.06, "the_cell's_moment_μB": 0, "highest_filled_orbital": {"eV": -0.11, "percent_on_the_guest": 0}, "lowest_empty_orbital": {"eV": 2.92, "percent_on_the_guest": 0}}, "0": {"nearest_atoms_Å": {"O": [2.46, 2.49, 2.58, 2.61, 2.63, 2.68, 2.7, 2.7, 2.83, 2.84, 2.89, 2.95]}, "guest_off_its_site_Å": 0.15, "largest_move_of_a_host_atom_Å": 0.11, "percent_of_the_trapped_carrier_on_the_guest": 1}, "-1": {"nearest_atoms_Å": {"O": [2.5, 2.5, 2.51, 2.69, 2.7, 2.7, 2.71, 2.71, 2.72, 2.87, 2.88, 2.88]}, "guest_off_its_site_Å": 0.01, "largest_move_of_a_host_atom_Å": 0.04, "the_cell's_moment_μB": 0, "highest_filled_orbital": {"eV": -0.05, "percent_on_the_guest": 0}, "lowest_empty_orbital": {"eV": 4.83, "percent_on_the_guest": 1}}}}, "HSE06": {"moments_and_shares": "Hirshfeld's and Voronoi's, in our DFT code", "nearest_atoms_of_the_replaced_atom_Å": {"O": [2.49, 2.49, 2.5, 2.68, 2.68, 2.69, 2.69, 2.69, 2.69, 2.86, 2.88, 2.88]}, "by_charge": {"+1": {"nearest_atoms_Å": {"O": [2.41, 2.45, 2.46, 2.55, 2.62, 2.65, 2.66, 2.82, 2.87, 3.05], "Al": [3.0]}, "guest_off_its_site_Å": 0.32, "largest_move_of_a_host_atom_Å": 1.1, "the_cell's_moment_μB": 0, "highest_filled_orbital": {"eV": -0.11, "percent_on_the_guest": 0}, "lowest_empty_orbital": {"eV": 4.99, "percent_on_the_guest": 1}}, "-1": {"nearest_atoms_Å": {"O": [2.47, 2.48, 2.49, 2.69, 2.71, 2.71, 2.71, 2.72, 2.73, 2.9, 2.91, 2.91]}, "guest_off_its_site_Å": 0.01, "largest_move_of_a_host_atom_Å": 0.04, "the_cell's_moment_μB": 0, "highest_filled_orbital": {"eV": -0.06, "percent_on_the_guest": 0}, "lowest_empty_orbital": {"eV": 6.03, "percent_on_the_guest": 1}}}}, "DD-RSH-CAM": {"moments_and_shares": "Hirshfeld's and Voronoi's, in our DFT code", "nearest_atoms_of_the_replaced_atom_Å": {"O": [2.5, 2.51, 2.51, 2.68, 2.68, 2.68, 2.69, 2.69, 2.69, 2.86, 2.86, 2.87]}, "by_charge": {"+1": {"nearest_atoms_Å": {"O": [2.3, 2.41, 2.45, 2.47, 2.54, 2.63, 2.65, 2.68, 2.85, 2.87, 3.04], "Al": [3.0]}, "guest_off_its_site_Å": 0.32, "largest_move_of_a_host_atom_Å": 1.14, "the_cell's_moment_μB": 0, "highest_filled_orbital": {"eV": -0.12, "percent_on_the_guest": 0}, "lowest_empty_orbital": {"eV": 6.47, "percent_on_the_guest": 1}}, "-1": {"nearest_atoms_Å": {"O": [2.49, 2.49, 2.5, 2.7, 2.71, 2.71, 2.72, 2.72, 2.73, 2.89, 2.9, 2.9]}, "guest_off_its_site_Å": 0.01, "largest_move_of_a_host_atom_Å": 0.04, "the_cell's_moment_μB": 0, "highest_filled_orbital": {"eV": -0.07, "percent_on_the_guest": 0}, "lowest_empty_orbital": {"eV": 7.06, "percent_on_the_guest": 1}}}}}, "structure": {"host": {"relaxed_in": "r²SCAN", "relaxed_by": "our DFT code", "cell": {"a": 5.369, "c": 13.111}, "sites": [["La", "6a", 0, 0, 0.25], ["Al", "6b", 0, 0, 0], ["O", "18e", 0.47, 0, 0.25]], "starting_structure": "a measured one from the Crystallography Open Database"}, "defect_in_r²SCAN": {"supercell_vectors_Å": [[-5.369, 3.1, 8.74], [-5.369, -3.1, -8.74], [0.0, -6.199, 8.74]], "the_16_nearest_atoms_from_the_guest_by_charge_Å": {"+1": [["O", 2.1, 0.2, 0.89], ["O", -1.02, -2.2, 0.12], ["O", -1.14, -0.64, -2.08], ["O", -0.99, 2.27, 0.14], ["O", -2.55, 0.04, 0.09], ["O", 0.45, 1.58, -2.03], ["O", -1.14, 0.65, 2.3], ["O", 1.59, -0.82, -1.96], ["O", 1.57, 0.86, 2.17], ["O", 0.43, -1.56, 2.34], ["Al", -2.41, -1.52, -0.98], ["O", 1.7, -2.5, 0.08], ["Al", -2.38, 1.56, 1.21], ["Al", 0.3, 0.03, -3.11], ["O", 1.73, 2.66, 0.19], ["Al", 0.28, 3.13, -0.96]], "0": [["O", -1.14, 2.18, -0.07], ["O", -1.15, -2.21, -0.02], ["O", -1.26, -0.59, -2.17], ["O", -1.26, 0.69, 2.18], ["O", 0.32, -1.51, 2.13], ["O", 2.68, -0.02, 0.03], ["O", 1.43, -0.81, -2.14], ["O", -2.7, -0.01, 0.02], ["O", 1.45, 0.97, 2.23], ["O", 0.31, 1.64, -2.3], ["O", 1.57, 2.42, -0.04], ["O", 1.56, -2.51, -0.07], ["Al", -2.52, 1.57, 1.06], ["Al", -2.52, -1.53, -1.11], ["Al", 0.15, 0.02, 3.23], ["Al", 0.15, -3.06, 1.06]], "-1": [["O", 2.5, -0.01, 0.0], ["O", -1.26, 2.16, -0.01], ["O", -1.26, -2.18, -0.01], ["O", 0.17, -1.56, 2.19], ["O", -1.44, 0.64, 2.2], ["O", 1.27, 0.93, 2.2], ["O", -1.44, -0.63, -2.21], ["O", 1.27, -0.92, -2.21], ["O", 0.17, 1.57, -2.22], ["O", 1.44, 2.49, -0.01], ["O", 1.43, -2.5, -0.01], ["O", -2.88, -0.01, 0.0], ["Al", 0.0, 0.0, 3.25], ["Al", 2.66, 1.53, 1.08], ["Al", -2.66, 1.54, 1.08], ["Al", 0.0, -3.08, 1.08]]}}}, "notes": {"on all the methods": ["Charges from +1 to −1 were calculated, in a supercell of 80 atoms whose images lie 10.7 Å apart. There, at one mean-value k-point, away from Γ, VASP relaxed 30 defect structures with PBEsol, and then, with r²SCAN, the best at each charge that the defect held. A relaxation stops, often at its first step in the second functional, once it is predicted to gain under 4 meV more in the first or 8 meV in the second (16 after its first step), and that gain is counted. One that runs out of steps may have up to 50 meV left. The size correction (after Kumagai and Oba) uses a static permittivity of 26 to 29 by axis. Of the structures in PBEsol, 16 began from random distortions, at charges of +1 and −1, and twelve of these came to no usable end. Where PBEsol left other forms near the best there, the lowest few were relaxed in r²SCAN too. That stage found no clearly lower state that is counted. Since the first supercell's size can decide between close structures, one more of them, at a charge of −1, was relaxed in r²SCAN in a larger one too. No clearly lower state came of that.", "Much of the conduction-band bottom lies on La, whose 4f levels r²SCAN misplaces, so the defect's levels are less sure than usual.", "The search didn't go past a charge of +1, at which two O are bonded to each other. Such a state can often take a further hole, so a higher charge may be stable.", "This Ca has no valence electron left to give once the defect's charge is −1, so at +1 the further holes are on the host's atoms.", "Only the nearest neighbours are listed, so longer bonds may be left out.", "Every value leaves out spin–orbit coupling, which in r²SCAN hardly changes the host's gap.", "The host was relaxed with its symmetry kept. On a coarser k-mesh that both codes took, VASP's gap with the supercell's PAW files differs from our DFT code's in HSE06 by +0.005 eV (+0.1%), and in DD-RSH-CAM by +0.012 eV (+0.2%).", "DD-RSH-CAM's share of exact exchange comes from the electronic permittivity in r²SCAN, and wasn't made self-consistent. Fitted to the screening in the random-phase approximation on r²SCAN's bands, its inverse range is 1.53 Å⁻¹.", "The search can still miss a lower structure. In 91 settled defects of a random sample, twelve further random starting structures at each charge that they held lowered the least energy at some Fermi level by over 0.1 eV in 11, in r²SCAN's first supercell. The median of those falls was 0.4 eV (17% of the gap), and the largest 1.9 eV. Counting unstable charges too, 27 of 424 states fell by over 0.1 eV. This record's values include no such further random structures.", "To scale any error here, 0.1 eV is 1.9% of this crystal's gap in HSE06. The tests and other runs of ours that the methods' notes cite mostly used earlier builds of the programs."], "on r²SCAN": ["Aligned by the mean electrostatic potential, HSE06's valence-band top lies 0.78 eV below r²SCAN's, and its conduction-band bottom 0.14 eV above r²SCAN's, whose gap is 4.39 eV with the supercell's settings. Unless it is said below, a deep level stays put while those edges move, so its depth changes by that edge's shift.", "With r²SCAN, VASP also relaxed the states that are stable or nearly so in a larger supercell, of 200 atoms whose images lie 14.2 Å apart, and corrected them likewise. That changed their energies by −0.05 eV at +1, −0.01 eV at 0 with the hole trapped and −0.01 eV at −1. The results include those changes, while the structures and the relaxation that follows a capture are the first cell's. Any other charge takes the change of the nearest one that was repeated without a trapped carrier. Counting from the valence-band top, the first cell alone gave (+1/0) unsettled at 0.05 eV; (0/−1) at 0.61 eV.", "The level (+1/0) isn't settled, since if the localised hole comes out too deep, it comes out too near the valence band. The crossing (+1/−1) doesn't depend on that, and lies 0.35 eV above the valence-band top. At the level (0/−1) the hole is localised on a single O (one with 2 Al, 1 Ca and 3 La neighbours). Its energy is taken from the orbital that it empties, in the distorted cell with that orbital filled, since r²SCAN would spread it out, and moves with the valence-band top from r²SCAN to HSE06.", "At a charge of −1, it has 12 O at 2.50 to 2.88 Å, where La had 12 O at 2.52 to 2.85 Å. At a charge of 0 the defect has the localised hole. 50% of its orbital is on one O, with 26% in all on three more O nearby. The first O's 2 bonds to Al, of 1.89 Å, lengthen by 0.04 Å, its bond to Ca, of 2.50 Å, lengthens by 0.18 Å, and its 3 bonds to La, of 2.65 to 2.86 Å, lengthen by between 0.01 and 0.11 Å.", "The following capture's numbers are only for information, and aren't settled, since the carrier is loosely trapped, and in an earlier test in GaN such a one's emission came out 0.8 eV too low, or 23% of its gap. At a charge of 0 the defect can capture an electron from the conduction-band bottom, which frees 4.70 eV. The atoms then move, by 2.4 amu^½ Å in mass-weighted distance, and give 0.84 eV to phonons, so the emission peaks at 3.86 eV. Of that relaxation, 0.35 eV is the correction for the cell's size, mostly for the ions' polarisation beyond it. The motion and its forces are only those within the cell. By the forces that set off that motion, the phonons' mean energy is 61 meV, and so the Huang–Rhys factor is 14. That makes the band 0.53 eV wide at half its height in the cold, and 0.59 eV at 300 K. The two states' parabolas cross 4.4 eV up, which is the classical barrier to capture without light. Any error in HSE06's gap passes into these energies.", "By this method a hole also traps itself in the perfect crystal, by 0.36 eV, so no more than the rest of its depth binds it to the defect.", "These numbers aren't settled, and are only for information. Counted from the valence-band top, the runs put the level (+1/0) at 0.08 eV.", "O₂ is taken as no richer than at 1000 K and 1 bar, and all else is at 0 K. With the Fermi level less than 3.31 eV below the conduction-band bottom its energy is below zero, so it would form until it had pushed the Fermi level back.", "In GaN, two holes that spread as far over their neighbours as this one still came out about 0.2 eV too deep, or 6% of its gap, in the larger supercell. The charge 0 is stable by only 0.27 eV, which is within this method's error, so it may not be stable at all. HSE06 often makes so wide a gap too narrow, by a few tenths of an eV or, in the widest, by over 2 eV, so levels may lie further from one edge or both than is given, and one just inside the true gap may be missed. The edges' error also passes into the formation energies of charged states, and of those with a shallow or localised carrier.", "The chemical potentials rest on energies at 0 K in r²SCAN, by our DFT code, of the elements, the host and any competing phases, each relaxed within its symmetry and searched for lower magnetic states in small cells. Those phases were picked from lists of known and predicted crystals by earlier calculations and learned potentials' estimates, so one may have been missed. Unmeasured cells that seem to be only the host with a little of the guest weren't counted.", "The formation energy depends only on the difference between the two chemical potentials, and other pairs may give the same.", "Between the charges +1 and −1 this Ca's Bader charge changes by only 0.01 e, so the carriers that make that difference probably lie mostly on the host's atoms."], "on HSE06": ["Our DFT code then relaxed the perfect cell and three of the defect's structures in HSE06, on the same lattice. The perfect cell's atoms moved by up to 0.03 Å, which gained 0.03 eV, and the defect's structures were given the same moves beforehand. The valence-band top and the gap of 5.48 eV are HSE06's by our DFT code for the crystal's own cell, whose atoms were relaxed likewise, but on a k-mesh and with its symmetry kept. That widened the gap by 0.16 eV.", "At each structure's end our DFT code searched for a lower electronic state, with the net spin free. The atoms were held in that search, so it can miss a state that is lower only once they have moved. For the states that count it found none more than 0.03 eV lower.", "With r²SCAN, VASP also relaxed the states that are stable or nearly so in a larger supercell, of 200 atoms whose images lie 14.2 Å apart, and corrected them likewise. That changed their energies by −0.05 eV at +1, −0.01 eV at 0 and −0.01 eV at −1. HSE06 wasn't run in that cell, and its energies at those charges are given the same changes. Any other charge takes the change of the nearest one that was repeated without a trapped carrier. Where its own hole is spread and not trapped, that state takes the change of the one without it.", "As the Fermi level rises through the gap, the defect's charge goes from +1 to −1. (+1/−1) lies 0.47 eV above the valence-band top and 5.01 eV below the conduction-band bottom. It takes more than one electron at once (negative U), and there the charge 0 lies 0.21 eV higher.", "Counting from the valence-band top, the study from r²SCAN's energies, in HSE06's gap of 5.32 eV on r²SCAN's structure, has (+1/0) unsettled at 0.08 eV; (0/−1) at 0.62 eV. That study's energy at a charge of 0 isn't plain r²SCAN's, whose self-interaction tends to spread a carrier. The trapped hole's energy is taken from its orbital, as calculated in the same structure without that carrier.", "At a charge of −1, it has 12 O at 2.47 to 2.91 Å, where La had 12 O at 2.49 to 2.87 Å.", "The defect's own relaxation in HSE06 gained 0.06 eV at +1, 0.01 eV at 0 and 0.00 eV at −1. With self-interaction taken out, the study in r²SCAN traps a hole 0.62 eV from the valence-band top, at a charge of 0. Methods can differ by half an eV or more on such a carrier, even on one structure.", "The following capture's numbers are only for information, and aren't settled, since one of its two states isn't counted as stable. At a charge of 0 the defect can capture an electron from the conduction-band bottom, which frees 5.22 eV. The atoms then move, by 2.4 amu^½ Å in mass-weighted distance, and give 0.88 eV to phonons, so the emission peaks at 4.33 eV. Of that relaxation, 0.36 eV is the correction for the cell's size, mostly for the ions' polarisation beyond it. The motion and its forces are only those within the cell. By the forces that set off that motion, the phonons' mean energy is 63 meV, and so the Huang–Rhys factor is 14. That makes the band 0.56 eV wide at half its height in the cold, and 0.61 eV at 300 K. The two states' parabolas cross 5.3 eV up, which is the classical barrier to capture without light. Any error in HSE06's gap passes into these energies. This capture is at the level (0/−1), 0.26 eV above the valence-band top and 5.22 eV below the conduction-band bottom. That isn't among the levels above, since the state at a charge of 0 misses being stable by 0.21 eV where it comes nearest. In that state, with one unpaired electron and 51% of the atoms' spin on one O, it has 12 O at 2.44 to 2.98 Å, where La had 12 O at 2.49 to 2.87 Å.", "HSE06 often makes so wide a gap too narrow, by a few tenths of an eV or, in the widest, by over 2 eV, so levels may lie further from one edge or both than is given, and one just inside the true gap may be missed."], "on DD-RSH-CAM": ["Our DFT code then relaxed the perfect cell and three of the defect's structures in DD-RSH-CAM, on the same lattice. The perfect cell's atoms moved by up to 0.02 Å, which gained 0.02 eV, and the defect's structures were given the same moves beforehand. The valence-band top and the gap of 6.42 eV are DD-RSH-CAM's by our DFT code for the crystal's own cell, whose atoms were relaxed likewise, but on a k-mesh and with its symmetry kept. That widened the gap by 0.10 eV. DD-RSH-CAM's share of exact exchange falls from 100% at short range to 23% at long range, which is the inverse of the crystal's electronic permittivity, and is half way between at 0.3 Å.", "At each structure's end our DFT code searched for a lower electronic state, with the net spin free. The atoms were held in that search, so it can miss a state that is lower only once they have moved. For the states that count it found none more than 0.03 eV lower.", "With r²SCAN, VASP also relaxed the states that are stable or nearly so in a larger supercell, of 200 atoms whose images lie 14.2 Å apart, and corrected them likewise. That changed their energies by −0.05 eV at +1, −0.01 eV at 0 and −0.01 eV at −1. DD-RSH-CAM wasn't run in that cell, and its energies at those charges are given the same changes. Any other charge takes the change of the nearest one that was repeated without a trapped carrier. Where its own hole is spread and not trapped, that state takes the change of the one without it.", "As the Fermi level rises through the gap, the defect's charge goes from +1 to −1. (+1/−1) lies 1.25 eV above the valence-band top and 5.16 eV below the conduction-band bottom. It takes more than one electron at once (negative U), and there the charge 0 lies 0.21 eV higher.", "Counting from the valence-band top, the study from r²SCAN's energies, in HSE06's gap of 5.3 eV, has (+1/0) unsettled at 0.08 eV; (0/−1) at 0.62 eV. That puts (0/−1) 4.70 eV below HSE06's conduction-band bottom. That study's energy at a charge of 0 isn't plain r²SCAN's, whose self-interaction tends to spread a carrier. The trapped hole's energy is taken from its orbital, as calculated in the same structure without that carrier.", "At a charge of −1, it has 12 O at 2.49 to 2.90 Å, where La had 12 O at 2.51 to 2.86 Å. At a charge of +1, it has 11 O at 2.30 to 3.04 Å, where La had 12 O at 2.51 to 2.86 Å (of which 1 O is now 3.20 Å away), and lies 0.3 Å off the site, and one O atom has moved 1.1 Å off its site, and two O have formed a bond of 1.46 Å.", "The defect's own relaxation in DD-RSH-CAM gained 0.09 eV at +1, 0.07 eV at 0 and 0.01 eV at −1. With self-interaction taken out, the study in r²SCAN traps a hole 0.62 eV from the valence-band top, at a charge of 0. Methods can differ by half an eV or more on such a carrier, even on one structure.", "The following capture's numbers are only for information, and aren't settled, since one of its two states isn't counted as stable. At a charge of 0 the defect can capture an electron from the conduction-band bottom, which frees 5.37 eV. The atoms then move, by 2.8 amu^½ Å in mass-weighted distance, and give 1.30 eV to phonons, so the emission peaks at 4.07 eV. Of that relaxation, 0.38 eV is the correction for the cell's size, mostly for the ions' polarisation beyond it. The motion and its forces are only those within the cell. By the forces that set off that motion, the phonons' mean energy is 64 meV, and so the Huang–Rhys factor is 20. That makes the band 0.68 eV wide at half its height in the cold, and 0.74 eV at 300 K. The two states' parabolas cross 3.2 eV up, which is the classical barrier to capture without light. Any error in DD-RSH-CAM's gap passes into these energies. This capture is at the level (0/−1), 1.05 eV above the valence-band top and 5.37 eV below the conduction-band bottom. That isn't among the levels above, since the state at a charge of 0 misses being stable by 0.21 eV where it comes nearest. In that state, with one unpaired electron and 73% of the atoms' spin on one O, it has 12 O at 2.43 to 3.01 Å, where La had 12 O at 2.51 to 2.86 Å.", "In our tests on oxides of Zn, Cd or main-group metals, DD-RSH-CAM's gap was usually wider than the measured one, in nine of them by 0.7 eV on average. So this gap may be too wide, and levels may lie nearer one edge or both than is given."]}, "run_times": ["HSE06 single point, with a search for lower states, in our DFT code (80 atoms): 240 s on 8 vCPUs (AMD EPYC).", "HSE06 relaxation, with a search for lower states, in our DFT code (80 atoms): 300 s on 8 vCPUs (AMD EPYC).", "HSE06 band edges of the host in our DFT code (10 atoms): 9 s on 16 vCPUs (AMD EPYC).", "HSE06 relaxation of the host's own cell in our DFT code (10 atoms): 35 s on 8 vCPUs (Intel Xeon).", "HSE06 band edges of the host in our DFT code (10 atoms): 36 s on 8 vCPUs (Intel Xeon).", "HSE06 relaxation, with a search for lower states, in our DFT code, 3 runs (80 atoms): 21 to 34 s each on one H100.", "DD-RSH-CAM single point, with a search for lower states, in our DFT code (80 atoms): 349 s on 8 vCPUs (AMD EPYC).", "DD-RSH-CAM relaxation, with a search for lower states, in our DFT code (80 atoms): 354 s on 8 vCPUs (AMD EPYC).", "DD-RSH-CAM band edges of the host in our DFT code (10 atoms): 19 s on 16 vCPUs (AMD EPYC).", "DD-RSH-CAM relaxation of the host's own cell in our DFT code (10 atoms): 54 s on 8 vCPUs (Intel Xeon).", "DD-RSH-CAM band edges of the host in our DFT code (10 atoms): 38 s on 8 vCPUs (AMD EPYC).", "DD-RSH-CAM relaxation, with a search for lower states, in our DFT code, 3 runs (80 atoms): 32 to 64 s each on one H100.", "HSE06 single point, with a search for lower states, in our DFT code (80 atoms): 16 s on one H100.", "DD-RSH-CAM single point, with a search for lower states, in our DFT code (80 atoms): 17 s on one H100.", "HSE06 single point of a reference in our DFT code, 2 runs (1 to 4 atoms): 13 to 67 s each on 8 vCPUs (AMD EPYC).", "r²SCAN single point, with a search for lower states, in our DFT code, 4 runs (80 atoms): 42 to 129 s each on 8 vCPUs (AMD EPYC, Intel Xeon).", "r²SCAN single point of a reference in our DFT code, 2 runs (1 to 4 atoms): 3 to 5 s each on 8 vCPUs (AMD EPYC)."]}